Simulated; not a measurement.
{"case": "N in place of Ge or Si at the interface of Ge on Si₀.₂₅Ge₀.₇₅(001)", "method": "The results below are calculated by density functional theory, and not measured. Each follows the name of its functional. The learned potential PET-MAD relaxed 220 starting structures. From its lowest and displacements of the best, r²SCAN in our DFT code (PAW, 500 eV, Gaussian smearing of 0.1 eV) relaxed 42 to 0.02 eV/Å on a shifted 3×3 k-mesh, and gave the listed sites' values on 7×7. The cell keeps the clean superlattice's size. HSE06, also in our DFT code, ran on the whole cell at r²SCAN's structures. Its value is its difference from r²SCAN on 2×2, added to r²SCAN's. Taking that on 2×2 with another shift instead moves the energies and shifts that are given by up to 0.06 eV. Band edges are the bulk crystal's in the same functional, placed in the cell by the potential at its atoms. For the lower density, only each region's lowest site, and any undistorted rival of a distorted one, were relaxed again by r²SCAN in a wider cell, with spin where they had it and values on 4×4. The meshes leave a change of under about 0.03 eV between the densities unresolved. A site has spin only where a moment is given. Nothing has spin–orbit coupling.", "check_against_measurements": "Eight partition energies, of B, P and As between Si or Ge and SiGe and of Be and Zn at junctions on GaAs and InP, were compared with values worked out from measured concentrations, after scaling to the measured alloy where that differed. r²SCAN had the preferred side right in all eight and missed them by 0.05 eV (root mean square), and HSE06 by 0.07 eV, against 0.12 eV for guessing no preference. Arsenic was tested only against Ge, and the values on Si are means over two ordered alloys, of which that with 25% Ge gave P no preference. No measurement tested the segregation energies to the interface itself, the shifts, the offsets, any interstitial, any other dopant or host, or any other sort of junction.", "numerical_checks": "In 13 cases at such junctions, r²SCAN single points in VASP came within 0.02 eV of our DFT code's for one segregation energy each and any shift, and a finer k-mesh moved those by up to 0.02 eV. A longer search found no lower site for that energy. In eight more, with Li, Na, Cu, Br, Tl, Pb, Sc and Cd, r²SCAN in VASP came within 0.03 eV.", "limits": "This is one ordered interface at 0 K, with one dopant atom in each cell. It has no steps, dislocations, vacancies, clusters or second phases, which can dominate a real sample, and nothing tests whether so much of the dopant would dissolve.", "interface": "Calculated figures here are r²SCAN's, unless another method is named. The cell is a coherent (001) superlattice of 28 Å of Si₀.₂₅Ge₀.₇₅ and 29 Å of Ge, in the diamond structure, at r²SCAN's lattice constant of Si₀.₂₅Ge₀.₇₅ (a = 5.610 Å). The Ge is compressed by 1.2% in the plane. The Si₀.₂₅Ge₀.₇₅ is an ordered stand-in for the random alloy, in which every atom has one Si and three Ge neighbours. Its planes come in pairs, alternately of pure Ge and half Si, and it ends at both faces in one plane of pure Ge. The atoms and the period were relaxed in r²SCAN from the ideal lattice's sites. No intermixed or stepped interface was tried, and there are no dislocations.", "definitions": "The segregation energy is that of the cell with N on the lowest site found at the interface, less that with it on the lowest found in one side's interior, both in place of Ge or Si. It is negative where the dopant prefers the interface, which reaches from about 3.7 Å under the boundary to 2.9 Å over it. The boundary is the height at which Si₀.₂₅Ge₀.₇₅, below, meets Ge. The energies in sites count from that lowest site at the interface. Every cell is neutral and has one dopant, so in an interior too the dopants form a sheet. Its carriers can pass to the other side, 1 to 2 nm away, so that reference isn't a bulk crystal's at a set Fermi level. The shift is the rise that the dopant gives to the bands of Ge against those of Si₀.₂₅Ge₀.₇₅, from the electrostatic potential at each side's deep atoms, followed along its slope to the boundary. Only one of the cell's two interfaces is doped. An offset is the edge of Ge less that of Si₀.₂₅Ge₀.₇₅. N was also tried as an interstitial, with DFT only where the potential put that near the lowest. Sites that replace different atoms are compared at the chemical potentials that the crystals SiGe₃ and Ge set.", "warnings": ["The alloy is one ordered arrangement. In r²SCAN two such alloys on Si departed from a steady trend with Ge by about 0.1 eV in the conduction offset and 0.06 eV in donors' energies, so smaller values needn't have a random alloy's sign.", "Some of these results are doubtful; see the notes after them."], "dopant_density_in_1e14_per_cm2": 1.59, "segregation_energy_eV": {"from the interior of Si₀.₂₅Ge₀.₇₅": {"r2SCAN": -0.01, "HSE06": 0.0}, "from the interior of Ge": {"r2SCAN": -0.17, "HSE06": -0.15}}, "band_offset_shift_eV": {"r2SCAN": null, "HSE06": null}, "lowest_site_at_the_interface": {"relaxed_in": "r2SCAN", "place": "the first atomic layer of Si₀.₂₅Ge₀.₇₅", "sort": "in place of Ge", "height_over_the_boundary_A": -0.6, "neighbours": "1 Si at 1.81 Å and 2 Ge at 2.05 Å", "replaces_atom": 77}, "partition_energy_eV": {"inside Ge less inside Si₀.₂₅Ge₀.₇₅": {"r2SCAN": 0.16, "HSE06": 0.15}}, "band_offsets_eV": {"r2SCAN": {"clean": {"valence": 0.2, "conduction": 0.07}}, "HSE06": {"clean": {"valence": 0.21, "conduction": 0.06}}}, "at_a_lower_density_in_r2SCAN": {"dopant_density_in_1e14_per_cm2": 0.79, "segregation_energy_eV": {"from the interior of Si₀.₂₅Ge₀.₇₅": -0.02, "from the interior of Ge": -0.12}, "band_offset_shift_eV": null, "neighbours_at_the_interface": "1 Si at 1.80 Å and 2 Ge at 2.00 Å"}, "over_all_sorts_of_site_in_r2SCAN": {"lowest_sort": {"at the interface": "as an interstitial", "inside Si₀.₂₅Ge₀.₇₅": "as an interstitial", "inside Ge": "in place of Ge"}, "segregation_energy_eV": {"from the interior of Si₀.₂₅Ge₀.₇₅": 0.04, "from the interior of Ge": -1.36}, "band_offset_shift_eV": null}, "sites": [{"relaxed_in": "r2SCAN", "place": "the interior of Si₀.₂₅Ge₀.₇₅", "sort": "in place of Ge", "height_over_the_boundary_A": -16.1, "neighbours": "1 Si at 1.87 Å and 2 Ge at 2.12 to 2.13 Å", "replaces_atom": 33, "counts_as_the_interface": false, "energy_eV": {"r2SCAN": 0.01, "HSE06": 0.0}}, {"relaxed_in": "r2SCAN", "place": "the interior of Si₀.₂₅Ge₀.₇₅", "sort": "in place of Si", "height_over_the_boundary_A": -14.9, "neighbours": "1 Si at 1.81 Å and 2 Ge at 2.06 Å", "replaces_atom": 37, "counts_as_the_interface": false, "energy_eV": {"r2SCAN": 0.1}}, {"relaxed_in": "r2SCAN", "place": "the interior of Si₀.₂₅Ge₀.₇₅", "sort": "as an interstitial", "height_over_the_boundary_A": -14.0, "neighbours": "2 Si at 1.62 Å", "counts_as_the_interface": false, "energy_eV": {"r2SCAN": -1.23}}, {"relaxed_in": "r2SCAN", "place": "the sixth atomic layer of Si₀.₂₅Ge₀.₇₅", "sort": "in place of Ge", "height_over_the_boundary_A": -7.6, "neighbours": "1 Si at 1.82 Å and 2 Ge at 2.07 Å", "replaces_atom": 59, "counts_as_the_interface": false, "energy_eV": {"r2SCAN": 0.02}}, {"relaxed_in": "r2SCAN", "place": "the third atomic layer of Si₀.₂₅Ge₀.₇₅", "sort": "in place of Ge", "height_over_the_boundary_A": -3.6, "neighbours": "1 Si at 1.82 Å and 2 Ge at 2.07 Å", "replaces_atom": 71, "counts_as_the_interface": true, "energy_eV": {"r2SCAN": 0.03}, "band_offset_shift_eV": {"r2SCAN": null}}, {"relaxed_in": "r2SCAN", "place": "the interface", "sort": "as an interstitial", "height_over_the_boundary_A": -2.8, "neighbours": "2 Si at 1.62 Å", "counts_as_the_interface": true, "energy_eV": {"r2SCAN": -1.2, "HSE06": -1.05}, "band_offset_shift_eV": {"r2SCAN": null, "HSE06": null}}, {"relaxed_in": "r2SCAN", "place": "the second atomic layer of Si₀.₂₅Ge₀.₇₅", "sort": "in place of Ge", "height_over_the_boundary_A": -2.0, "neighbours": "1 Si at 1.82 Å and 2 Ge at 2.07 Å", "replaces_atom": 75, "counts_as_the_interface": true, "energy_eV": {"r2SCAN": 0.02, "HSE06": 0.02}, "band_offset_shift_eV": {"r2SCAN": null, "HSE06": null}}, {"relaxed_in": "r2SCAN", "place": "the second atomic layer of Si₀.₂₅Ge₀.₇₅", "sort": "in place of Si", "height_over_the_boundary_A": -1.9, "neighbours": "1 Si at 1.80 Å and 2 Ge at 2.05 Å", "replaces_atom": 73, "counts_as_the_interface": true, "energy_eV": {"r2SCAN": 0.02}, "band_offset_shift_eV": {"r2SCAN": null}}, {"relaxed_in": "r2SCAN", "place": "the first atomic layer of Si₀.₂₅Ge₀.₇₅", "sort": "in place of Ge", "height_over_the_boundary_A": -0.6, "neighbours": "1 Si at 1.81 Å and 2 Ge at 2.05 Å", "replaces_atom": 77, "counts_as_the_interface": true, "energy_eV": {"r2SCAN": 0.0, "HSE06": 0.0}, "band_offset_shift_eV": {"r2SCAN": null, "HSE06": null}}, {"relaxed_in": "r2SCAN", "place": "the interior of Ge", "sort": "in place of Ge", "height_over_the_boundary_A": 13.6, "neighbours": "4 Ge at 2.13 Å", "replaces_atom": 117, "counts_as_the_interface": false, "energy_eV": {"r2SCAN": 0.17, "HSE06": 0.15}}], "change_in_an_electrons_potential_energy": {"about": "In r²SCAN, with the dopant on that lowest site: the median over the other atoms in slices of 4 Å, against the deep atoms of Si₀.₂₅Ge₀.₇₅.", "height_over_the_boundary_A": [-26, -22, -18, -14, -11, -6, -2, 2, 6, 10, 14, 18, 22, 26], "eV": [-0.03, -0.02, -0.01, 0.0, 0.01, 0.03, 0.03, -0.04, -0.06, -0.06, -0.06, -0.05, -0.04, -0.04]}, "why_null": ["For r²SCAN's shift, HSE06's shift, the lower density's shift, the shift over all sorts of site and a shift in sites: the doped cell has a partly filled band or bent bands, so that the shift depends on where it's read."], "structures": {"about": "Cartesian positions in Å, both relaxed in r²SCAN. The doped one has the lowest site at the interface, and began from PET-MAD's relaxed structure. Atoms count from 1.", "cell": [[7.9337, 0.0, 0.0], [0.0, 7.9337, 0.0], [0.0, 0.0, 56.6369]], "boundary_z": 28.04, "clean": ["Ge 3.970 2.015 0.713", "Ge 0.004 5.982 0.713", "Ge 3.971 5.920 0.713", "Ge 0.004 1.953 0.713", "Si 0.030 0.001 2.122", "Si 3.997 3.967 2.122", "Ge 3.938 0.001 2.108", "Ge -0.028 3.967 2.108", "Si 1.968 0.000 3.495", "Si 5.935 3.967 3.495", "Ge 5.970 0.001 3.479", "Ge 2.004 3.967 3.479", "Ge 1.986 1.965 4.889", "Ge 5.952 5.932 4.889", "Ge 1.985 5.969 4.889", "Ge 5.952 2.003 4.889", "Ge 3.969 2.007 6.322", "Ge 0.002 5.974 6.322", "Ge 3.969 5.927 6.322", "Ge 0.002 1.960 6.322", "Si 0.023 0.000 7.724", "Si 3.990 3.967 7.724", "Ge 3.944 0.000 7.723", "Ge -0.023 3.967 7.723", "Si 1.964 0.000 9.097", "Si 5.931 3.967 9.097", "Ge 5.973 0.000 9.094", "Ge 2.006 3.967 9.094", "Ge 1.984 1.962 10.497", "Ge 5.951 5.929 10.497", "Ge 1.984 5.972 10.497", "Ge 5.950 2.005 10.497", "Ge 3.967 2.005 11.931", "Ge 0.001 5.972 11.931", "Ge 3.967 5.928 11.930", "Ge 0.000 1.961 11.930", "Si 0.020 0.000 13.332", "Si 3.988 3.967 13.331", "Ge 3.945 0.000 13.333", "Ge -0.022 3.967 13.333", "Si 1.962 0.000 14.704", "Si 5.929 3.967 14.705", "Ge 5.972 -0.001 14.704", "Ge 2.006 3.966 14.704", "Ge 1.983 1.961 16.106", "Ge 5.949 5.928 16.106", "Ge 1.982 5.972 16.105", "Ge 5.949 2.005 16.106", "Ge 3.966 2.004 17.539", "Ge -0.001 5.971 17.539", "Ge 3.966 5.928 17.539", "Ge -0.001 1.961 17.539", "Si 0.019 0.000 18.939", "Si 3.986 3.966 18.939", "Ge 3.944 -0.001 18.942", "Ge -0.023 3.966 18.942", "Si 1.960 -0.001 20.312", "Si 5.927 3.966 20.312", "Ge 5.972 -0.001 20.313", "Ge 2.005 3.966 20.313", "Ge 1.981 1.960 21.714", "Ge 5.948 5.926 21.714", "Ge 1.981 5.973 21.714", "Ge 5.948 2.006 21.714", "Ge 3.964 2.002 23.147", "Ge -0.003 5.969 23.147", "Ge 3.964 5.931 23.147", "Ge -0.003 1.964 23.147", "Si 0.015 0.000 24.541", "Si 3.982 3.966 24.541", "Ge 3.946 -0.001 24.557", "Ge -0.021 3.966 24.557", "Si 1.952 -0.001 25.914", "Si 5.919 3.966 25.914", "Ge 5.978 -0.001 25.928", "Ge 2.011 3.966 25.929", "Ge 1.978 1.952 27.324", "Ge 5.945 5.919 27.324", "Ge 1.978 5.980 27.323", "Ge 5.945 2.013 27.323", "Ge 3.962 1.975 28.755", "Ge -0.005 5.942 28.755", "Ge 3.962 5.959 28.755", "Ge -0.005 1.992 28.755", "Ge -0.013 0.000 30.176", "Ge 3.954 3.967 30.176", "Ge 3.972 0.000 30.192", "Ge 0.005 3.967 30.192", "Ge 1.976 0.000 31.605", "Ge 5.943 3.967 31.606", "Ge 5.951 0.000 31.622", "Ge 1.984 3.967 31.621", "Ge 1.980 1.980 33.043", "Ge 5.947 5.946 33.044", "Ge 1.980 5.954 33.043", "Ge 5.947 1.987 33.043", "Ge 3.964 1.982 34.473", "Ge -0.003 5.949 34.473", "Ge 3.964 5.952 34.473", "Ge -0.003 1.985 34.473", "Ge -0.004 0.001 35.902", "Ge 3.963 3.967 35.901", "Ge 3.966 0.000 35.904", "Ge -0.001 3.967 35.904", "Ge 1.981 0.000 37.332", "Ge 5.948 3.967 37.331", "Ge 5.949 0.000 37.334", "Ge 1.982 3.967 37.334", "Ge 1.982 1.983 38.762", "Ge 5.948 5.950 38.762", "Ge 1.981 5.951 38.762", "Ge 5.948 1.984 38.762", "Ge 3.965 1.984 40.192", "Ge -0.002 5.950 40.192", "Ge 3.965 5.951 40.192", "Ge -0.002 1.984 40.192", "Ge -0.001 0.000 41.621", "Ge 3.966 3.967 41.622", "Ge 3.966 0.000 41.622", "Ge -0.001 3.967 41.622", "Ge 1.983 0.001 43.051", "Ge 5.950 3.967 43.052", "Ge 5.950 0.001 43.051", "Ge 1.983 3.968 43.051", "Ge 1.983 1.985 44.481", "Ge 5.950 5.951 44.481", "Ge 1.983 5.951 44.481", "Ge 5.950 1.984 44.481", "Ge 3.966 1.984 45.911", "Ge 0.000 5.951 45.911", "Ge 3.966 5.950 45.911", "Ge 0.000 1.983 45.911", "Ge 0.001 0.000 47.342", "Ge 3.968 3.967 47.342", "Ge 3.966 0.001 47.340", "Ge 0.000 3.967 47.340", "Ge 1.985 0.001 48.772", "Ge 5.952 3.968 48.772", "Ge 5.949 0.001 48.769", "Ge 1.983 3.968 48.769", "Ge 1.984 1.986 50.200", "Ge 5.951 5.953 50.200", "Ge 1.985 5.950 50.200", "Ge 5.951 1.983 50.200", "Ge 3.968 1.988 51.630", "Ge 0.001 5.955 51.630", "Ge 3.968 5.947 51.630", "Ge 0.001 1.980 51.630", "Ge 0.006 0.001 53.068", "Ge 3.972 3.967 53.068", "Ge 3.965 0.000 53.051", "Ge -0.002 3.968 53.052", "Ge 1.995 0.001 54.497", "Ge 5.961 3.967 54.498", "Ge 5.944 0.001 54.481", "Ge 1.976 3.968 54.481", "Ge 1.987 1.993 55.918", "Ge 5.954 5.960 55.918", "Ge 1.987 5.942 55.918", "Ge 5.954 1.975 55.918"], "doped": ["Ge 4.000 1.990 0.638", "Ge 0.033 5.957 0.638", "Ge 4.000 5.896 0.638", "Ge 0.033 1.929 0.638", "Si 0.060 -0.022 2.053", "Si 4.027 3.945 2.053", "Ge 3.968 -0.022 2.039", "Ge 0.001 3.945 2.039", "Si 1.997 -0.017 3.432", "Si 5.964 3.950 3.431", "Ge 6.000 -0.017 3.416", "Ge 2.033 3.950 3.416", "Ge 2.015 1.950 4.832", "Ge 5.982 5.916 4.831", "Ge 2.015 5.954 4.831", "Ge 5.982 1.988 4.831", "Ge 3.999 1.998 6.271", "Ge 0.031 5.965 6.270", "Ge 3.999 5.918 6.270", "Ge 0.031 1.952 6.270", "Si 0.053 -0.007 7.677", "Si 4.020 3.961 7.678", "Ge 3.975 -0.007 7.676", "Ge 0.008 3.960 7.677", "Si 1.994 -0.002 9.055", "Si 5.961 3.966 9.058", "Ge 6.003 -0.002 9.053", "Ge 2.036 3.966 9.053", "Ge 2.015 1.962 10.460", "Ge 5.982 5.931 10.464", "Ge 2.015 5.973 10.461", "Ge 5.982 2.005 10.462", "Ge 3.997 2.011 11.899", "Ge 0.033 5.981 11.902", "Ge 3.997 5.936 11.901", "Ge 0.033 1.967 11.899", "Si 0.054 0.010 13.310", "Si 4.018 3.975 13.304", "Ge 3.974 0.010 13.310", "Ge 0.011 3.974 13.306", "Si 1.995 0.018 14.693", "Si 5.961 3.978 14.680", "Ge 6.004 0.014 14.684", "Ge 2.038 3.979 14.684", "Ge 2.016 1.984 16.103", "Ge 5.981 5.940 16.084", "Ge 2.015 5.985 16.091", "Ge 5.981 2.023 16.090", "Ge 4.007 2.033 17.540", "Ge 0.028 5.990 17.524", "Ge 4.002 5.946 17.525", "Ge 0.024 1.990 17.537", "Si 0.047 0.018 18.926", "Si 4.030 3.999 18.949", "Ge 3.982 0.016 18.931", "Ge -0.003 3.999 18.950", "Si 1.992 0.017 20.291", "Si 5.960 4.024 20.356", "Ge 6.007 0.019 20.313", "Ge 2.036 3.990 20.305", "Ge 2.013 1.974 21.691", "Ge 5.984 5.994 21.793", "Ge 2.013 5.998 21.704", "Ge 5.980 2.025 21.708", "Ge 3.988 2.022 23.127", "Ge 0.091 6.032 23.208", "Ge 3.940 5.999 23.201", "Ge 0.038 1.980 23.129", "Si 0.119 0.083 24.615", "Si 3.989 3.974 24.519", "Ge 3.892 0.085 24.626", "Ge 0.039 3.965 24.542", "Si 1.979 0.245 26.164", "Si 5.949 3.939 25.840", "Ge 6.002 -0.033 25.843", "Ge 2.048 3.934 25.944", "N 1.992 1.586 27.379", "Ge 5.974 5.882 27.242", "Ge 2.009 6.007 27.220", "Ge 5.968 1.960 27.213", "Ge 3.723 1.826 28.458", "Ge 0.044 5.853 28.639", "Ge 3.972 5.876 28.642", "Ge 0.273 1.826 28.466", "Ge 0.056 -0.079 30.012", "Ge 3.891 3.816 29.942", "Ge 3.949 -0.066 30.021", "Ge 0.122 3.809 29.954", "Ge 2.001 -0.093 31.481", "Ge 5.971 3.771 31.296", "Ge 5.972 -0.041 31.398", "Ge 2.010 3.874 31.488", "Ge 2.006 1.890 32.903", "Ge 5.972 5.817 32.742", "Ge 2.006 5.859 32.901", "Ge 5.974 1.897 32.871", "Ge 3.998 1.895 34.313", "Ge -0.015 5.848 34.267", "Ge 4.028 5.848 34.268", "Ge 0.016 1.899 34.313", "Ge 0.004 -0.102 35.719", "Ge 4.002 3.885 35.734", "Ge 4.012 -0.103 35.721", "Ge 0.012 3.887 35.735", "Ge 2.008 -0.099 37.139", "Ge 5.974 3.886 37.180", "Ge 5.975 -0.087 37.178", "Ge 2.008 3.894 37.158", "Ge 2.009 1.896 38.578", "Ge 5.976 5.869 38.614", "Ge 2.009 5.871 38.602", "Ge 5.976 1.901 38.608", "Ge 3.985 1.906 40.032", "Ge 0.029 5.876 40.042", "Ge 3.990 5.876 40.042", "Ge 0.033 1.906 40.032", "Ge 0.029 -0.071 41.475", "Ge 3.989 3.891 41.472", "Ge 3.990 -0.071 41.475", "Ge 0.031 3.891 41.472", "Ge 2.010 -0.066 42.915", "Ge 5.977 3.897 42.906", "Ge 5.977 -0.064 42.909", "Ge 2.010 3.899 42.913", "Ge 2.011 1.919 44.350", "Ge 5.978 5.885 44.342", "Ge 2.011 5.885 44.348", "Ge 5.978 1.919 44.347", "Ge 3.996 1.926 45.785", "Ge 0.026 5.892 45.782", "Ge 3.996 5.891 45.782", "Ge 0.027 1.925 45.785", "Ge 0.029 -0.057 47.221", "Ge 3.997 3.911 47.222", "Ge 3.996 -0.057 47.218", "Ge 0.028 3.911 47.219", "Ge 2.014 -0.050 48.657", "Ge 5.981 3.918 48.659", "Ge 5.978 -0.050 48.656", "Ge 2.011 3.918 48.655", "Ge 2.013 1.937 50.092", "Ge 5.980 5.904 50.094", "Ge 2.013 5.902 50.093", "Ge 5.980 1.934 50.093", "Ge 3.997 1.946 51.529", "Ge 0.030 5.913 51.530", "Ge 3.997 5.905 51.530", "Ge 0.030 1.938 51.529", "Ge 0.035 -0.039 52.974", "Ge 4.001 3.928 52.974", "Ge 3.993 -0.039 52.957", "Ge 0.027 3.928 52.957", "Ge 2.023 -0.032 54.410", "Ge 5.990 3.934 54.410", "Ge 5.972 -0.032 54.394", "Ge 2.005 3.934 54.394", "Ge 2.016 1.962 55.837", "Ge 5.983 5.929 55.837", "Ge 2.016 5.911 55.837", "Ge 5.983 1.944 55.837"]}, "notes_on_the_results": {"warnings": ["At the interface r²SCAN puts N 1.20 eV lower as an interstitial, so the main values aren't those of its lowest site.", "Inside Si₀.₂₅Ge₀.₇₅, r²SCAN puts N 1.24 eV lower as an interstitial, so the main value from there isn't counted from its lowest site."]}, "run_times": ["r²SCAN relaxation in our DFT code, 43 runs (160 to 161 atoms): 164 to 1,090 s each on 16 vCPUs (AMD EPYC, Intel Xeon).", "search of the dopant's sites with the learned potential PET-MAD (160 atoms): 475 s on 16 vCPUs (Intel Xeon).", "r²SCAN single point in our DFT code, 14 runs (2 to 161 atoms): 6 to 116 s each on 16 vCPUs (AMD EPYC).", "r²SCAN single point in our DFT code, 21 runs (160 to 161 atoms): 188 to 622 s each on 32 vCPUs (AMD EPYC).", "r²SCAN relaxation in our DFT code, 10 runs (160 to 320 atoms): 189 to 649 s each on 32 vCPUs (AMD EPYC).", "r²SCAN single point in our DFT code, 10 runs (160 to 320 atoms): 264 to 936 s each on 60 vCPUs (AMD EPYC, Intel Xeon).", "HSE06 single point in our DFT code, 12 runs (160 to 161 atoms): 130 to 204 s each on 32 vCPUs (AMD EPYC).", "HSE06 single point in our DFT code, 2 runs (2 to 8 atoms): 11 to 18 s each on 16 vCPUs (AMD EPYC).", "r²SCAN band edges of a bulk crystal in our DFT code, 4 runs (2 to 8 atoms): 4 to 10 s each on 16 vCPUs (AMD EPYC).", "HSE06 band edges of a bulk crystal in our DFT code, 2 runs (2 to 8 atoms): 7 to 23 s each on 16 vCPUs (AMD EPYC)."]}